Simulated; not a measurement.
{"formula": "Zr2CrPd9", "space_group": "P4/mmm", "property": "magnetic moments under pressure", "method": {"name": "r²SCAN, from cells of slightly less and more volume with the shape and atoms relaxed, at 0 K", "program": "dft", "known_error": "In our tests of r²SCAN on three strongly magnetic metals, the net moment's fall with pressure was within 12% of the measured one in two of them, but three times too small in YFe₂, and in 29 crystals whose d ln m/d ln V was 1 or more, another meta-GGA found no magnetic order in half, and typically differed by a factor of two in the rest."}, "notes": ["The remaining notes are on the crystal's structure and ground state.", "r²SCAN can give a metal moments that are too large, or that the real one lacks, and can choose the wrong order."], "caution": "The crystal's structure or ground state is in some doubt; see the notes after the results.", "structure": {"cell": {"a": 3.977, "c": 11.87}, "sites": [["Zr", "2g", 0, 0, 0.3273], ["Cr", "1a", 0, 0, 0], ["Pd", "1c", 0.5, 0.5, 0], ["Pd", "2e", 0, 0.5, 0.5], ["Pd", "2h", 0.5, 0.5, 0.3331], ["Pd", "4i", 0, 0.5, 0.165]], "relaxed_in": "r²SCAN", "starting_structure": "a calculated one from the Alexandria database"}, "values": {"log_moment_slope_with_log_volume": 0.55, "hydrostatic_bulk_modulus_GPa": 174}, "ground_state": {"method": "r²SCAN", "program": "dft", "energy_above_hull_meV_per_atom": 0, "magnetic_order": "antiferromagnetic"}, "notes_on_the_results": {"notes": ["With 2% less and more volume (steps of 0.02 in ln V), and the shape and atoms relaxed, in the same magnetic order, the pressure changes by +3.66 and −3.30 GPa, which is a bulk modulus of 174 GPa. Each 1% of volume changes a by 0.33% and c by 0.34%.", "The integral of the spin density's size, which is 0.36 μB per atom, changes by −1.10% when squeezed and by +1.08% when stretched, so d ln m/d ln V is 0.55.", "The remaining notes are on the crystal's structure and ground state.", "A non-collinear magnetic order, of which none was calculated, is likely to be lower.", "In its magnetic order, a distortion shifts atoms by up to 0.02 Å, which is averaged out in the structure that is given."]}, "run_times": {"this_property": ["r²SCAN relaxation in a fixed cell, 6 runs (48 atoms, 160 k-points, spin-polarised): from 4.5 min to 14 min (both of those: 3 steps) on 16 vCPUs, summing to 52 min."]}}